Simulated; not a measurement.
{"formula": "HfZrO4", "space_group": "P-1", "property": "band gap's change with temperature", "method": {"name": "the non-adiabatic theory of Allen, Heine and Cardona, with r²SCAN's electrons and harmonic phonons from displaced atoms in a supercell", "program": "VASP 6.6.1, with our DFT code for the Born charges and the electronic permittivity; UPET 0.3.1 for the learned potentials; phonopy 4.13.0 to test the phonons; and our own scripts for the force constants, the longest polar waves and Fröhlich's estimate", "known_error": "In our tests on tetrahedral group IV, III–V and II–VI semiconductors, 12 slopes near 300 K were typically 12% off measurement, mostly too gentle, and 15 zero-point shifts 40% off (most against the values in Miglio et al., arXiv:2011.12765), mostly too large in size, but other crystals may err far more: in LiH the method missed nearly all of the gap's measured fall from 0 to 300 K."}, "notes": ["Each shift, and each change of the cell, is from the static crystal, whose atoms are at rest. A band edge's shift is positive upward in energy. The edges' wave vectors are the ground state's, and a real or warm crystal may order its valleys otherwise. Excitons, spin–orbit coupling and the phonons' anharmonicity are left out.", "The phonons were calculated in one supercell, of 48 atoms and with one wave vector for its electrons, and interpolated to a mesh of 16×14×14, with a correction for longer polar waves.", "A broadening of the levels by 20 meV leaves the polar phonons' part of the slope unsure by about 20%, and usually too steep.", "With Hf, spin–orbit coupling can change an edge and its shift.", "Fröhlich's binding, αħω, is what the field of the polar phonons alone would give a carrier at its band edge, and is only for comparison. Its mass is the square of the mean of √m over directions and over the edge's bands, a polar phonon's energy from the edge.", "A band edge's k is in the reciprocal vectors of the cell that is given.", "The remaining notes are on the crystal's structure and ground state.", "The gap in r²SCAN is typically 20 to 30% too narrow, by our tests."], "caution": "Some of these results are doubtful; see the notes after them.", "values": {"slope_at_300_K_meV_per_K": null, "zero_point_shift_meV": null, "shift_at_300_K_meV": null, "change_from_0_to_300_K_meV": null, "band_gap_at_300_K_in_r²SCAN_eV": null, "by_vibrations_at_a_fixed_lattice": {"slope_at_300_K_meV_per_K": -0.47, "zero_point_shift_meV": -483, "shift_at_300_K_meV": -552}, "valence_edge_at_a_fixed_lattice": {"at": "Γ", "slope_at_300_K_meV_per_K": 0.34, "zero_point_shift_meV": 266, "shift_at_300_K_meV": 322}, "conduction_edge_at_a_fixed_lattice": {"at": "the zone-boundary point k = (0.5, 0, 0)", "slope_at_300_K_meV_per_K": -0.13, "zero_point_shift_meV": -216, "shift_at_300_K_meV": -230}, "frohlich_coupling": {"hole": 3.6, "electron": 2.9}, "frohlich_binding_meV": {"hole": 292, "electron": 234}, "frohlich_mass_m_e": {"hole": 3.0, "electron": 1.9}, "mean_electronic_permittivity": 4.7, "mean_static_permittivity": 18.4, "mean_polar_phonon_meV": 82, "mean_phonon_meV": 46, "rms_displacement_along_one_axis_pm": {"O": {"0 K": 5.3, "300 K": 7.2}, "Zr": {"0 K": 3.1, "300 K": 5.5}, "Hf": {"0 K": 2.7, "300 K": 5.4}}}, "measured": ["Measured on Hf0.5Zr0.5O2 (ferroelectric orthorhombic, Pca21): static permittivity 40 (film, 10 nm, C-V measurement).", "Measured on Hf0.5Zr0.5O2 (alloy, Pca21): static permittivity 33.66 (at 100 kHz, 12 nm ALD ferroelectric film between TiN electrodes, annealed at 500 °C, from butterfly-shaped voltage sweep, capacitance-voltage).", "Measured on Hf0.5Zr0.5O2 (alloy, Pca21): static permittivity 36 (10 nm film, 1 kHz, zero bias, oxygen-rich (10 s ozone dose), ferroelectric, small-signal capacitance)."], "structure": {"cell": {"a": 5.134, "b": 5.204, "c": 5.313, "alpha": 89.89, "beta": 80.57, "gamma": 89.85}, "sites": [["Hf", "2i", 0.223, 0.4588, 0.2084], ["Zr", "2i", 0.2246, 0.0427, 0.7095], ["O", "2i", 0.0505, 0.7553, 0.9783], ["O", "2i", 0.052, 0.7404, 0.4781], ["O", "2i", 0.429, 0.1673, 0.3436], ["O", "2i", 0.4319, 0.3343, 0.8448]], "relaxed_in": "r²SCAN", "starting_structure": "an ordered model of a disordered alloy, made by putting other elements into a structure from the Materials Project or the Crystallography Open Database and relaxing it with the learned potential PET-OMat"}, "ground_state": {"method": "r²SCAN", "program": "our DFT code", "energy_above_hull_meV_per_atom": 0, "band_gap_eV": 4.31, "band_gap_with_spin_orbit_eV": 4.31, "magnetic_order": "none"}, "notes_on_the_results": {"notes": ["The crystal distorts, or has imaginary modes at rest or under a slight strain, in the learned potential PET-OMAD, which relaxes the structure in place of DFT.", "The thermal expansion is left out, since in the learned potential PET-MAD, which relaxes the structure in place of DFT, the crystal's phonons, averaged over its pulls and pushes, have an imaginary mode of 41i cm⁻¹.", "It may be unstable, or turn so under a slight strain, but a potential can also invent such a mode.", "Without the expansion there are no totals, and the values at a fixed lattice aren't those of a real crystal.", "Halving that mesh moves the shifts at 0 and 300 K by 2 and 5 meV, and the slope by 0.03 meV/K.", "In VASP's runs for the vibrations, the gap between the wave vectors of the ground state's edges is 4.28 eV before any shift."]}, "run_times": {"this_property": ["Our DFT code, r²SCAN single point (12 atoms, 72 k-points): 6 s on 4 vCPUs (AMD EPYC).", "Our DFT code, r²SCAN DFPT permittivity and Born charges with their ground state (12 atoms, 72 k-points, further k-points of its own for the field's response): 8 s on 16 vCPUs (AMD EPYC).", "The learned potential PET-OMAD, relaxation, and quasi-harmonic phonons in supercells (12-atom unit cell): 4.7 min on 4 vCPUs (AMD EPYC).", "The learned potential PET-MAD, relaxation, and quasi-harmonic phonons in supercells (12-atom unit cell): 6.3 min on 4 vCPUs (AMD EPYC).", "Our DFT code, r²SCAN single point with band energies, 3 runs (12 atoms, 72 k-points, bands at 15 k-points): 9 s each on 4 vCPUs (AMD EPYC), summing to 27 s."]}}